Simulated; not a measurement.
{"material": "Au₁₀In₃ with Al on 2 of 6 In sites", "family": "alloyed compounds of solder joints and wire bonds", "design": {"compound": "Au10In3", "pad_additive": "none", "pad_percent": 20, "solder_additive": "Al", "solder_percent": 30}, "formula": "Au10In2Al", "started_from": "a measured structure of the plain compound (Zeitschrift für Metallkunde 73, 463, 1982; Crystallography Open Database 1510356)", "space_group_of_that_start": "P6_3/m", "method": "r²SCAN, at 0 K, with the cell and atoms relaxed and without spin–orbit coupling", "check_against_measurements": {"summary": "For plain compounds the change of volume passed its check against diffraction, where differences between two missed by 1.6 percentage points (root mean square, 106 crystals), or 2.1 for those of Fe and Co (19). So did an additive's effect on it in alloys without Fe or Co, missing by 0.8 in 10 series. The heat was compared with calorimetry on 52 crystals, and on 11 additions, whose effects it missed by 3.7 kJ for each mole of atoms, against a bar of 2.5, and the energy above rivals is unchecked.", "properties": {"change of volume": {"bar": "missed, with an error in an additive's effect of 1.01 percentage points in alloys with Fe or Co, the only ones that missed, against a bar of 1 and 1.7 for predicting no change", "least_change_taken_as_resolved": "2.2 percentage points"}, "heat of reaction": {"bar": "missed, with an error in a change of 11 kJ for each mole of atoms, against a bar of 8 and 27 for predicting no change", "least_change_taken_as_resolved": "11.1 kJ/mol of atoms"}}}, "warnings": "The compound is in the lowest of the ordered structures that were tried, which isn't always the one that is known, and it may form only when hot or under pressure. Most measured compounds of Cu, Ni, Fe and Co give out more heat than is calculated, so a positive heat needn't mean that one doesn't form. The rivals are the elements and a list of binary compounds, calculated in the same way, with no solid solutions or ternary compounds. Phonons aren't tested.", "volume_change_on_forming_from_the_solid_elements_percent": -5.17, "heat_of_formation_kJ_per_mole_of_atoms": -14.52, "energy_above_its_rivals_kJ_per_mole_of_atoms": 1.81, "rivals_lowest_mixture_by_shares_of_the_atoms": {"Au10In3": 0.444, "Au4Al": 0.385, "Au7In3": 0.171}, "largest_move_of_an_atom_on_relaxing_angstrom": 0.13, "largest_strain_of_the_cells_shape_percent": 0.4, "passes_the_test_of_stability": true, "test_of_stability": "On relaxing, no atom moves by over 0.6 Å and the cell's shape strains by at most 12%. The crystal also lies at most 5 kJ for each mole of atoms above its rivals, or, if the compound without additives already lies above its own rivals, at most 5 kJ more than that.", "volume_cubic_angstrom_per_atom": 17.786, "density_g_per_cm3": 15.988, "structure_before_relaxing": {"cell_angstrom": [[10.609, 0.0, 0.0], [0.0, 4.8178, 0.0], [-5.3045, 0.0, 9.1876]], "symbols": ["Au", "Au", "Au", "Au", "Au", "Au", "Au", "Au", "Au", "Au", "Au", "Au", "Au", "Au", "Au", "Au", "Au", "Au", "Au", "Au", "Al", "In", "Al", "In", "In", "In"], "fractional_positions": [[0.66667, 0.5, 0.33333], [0.33333, 0.0, 0.66667], [0.5893, 0.5, 0.0236], [0.4107, 0.0, 0.9764], [0.5657, 0.0, 0.5893], [0.4343, 0.5, 0.4107], [0.9764, 0.5, 0.5657], [0.0236, 0.0, 0.4343], [0.1269, 0.5, 0.1774], [0.8731, 0.0, 0.8226], [0.9495, 0.0, 0.1269], [0.0505, 0.5, 0.8731], [0.8226, 0.5, 0.9495], [0.1774, 0.0, 0.0505], [0.207, 0.5, 0.4862], [0.793, 0.0, 0.5138], [0.7208, 0.0, 0.207], [0.2792, 0.5, 0.793], [0.5138, 0.5, 0.7208], [0.4862, 0.0, 0.2792], [0.364, 0.5, 0.105], [0.636, 0.0, 0.895], [0.259, 0.0, 0.364], [0.741, 0.5, 0.636], [0.895, 0.5, 0.259], [0.105, 0.0, 0.741]]}, "structure_after_relaxing": {"cell_angstrom": [[10.5707, 0.0, 0.0251], [0.0, 4.7774, 0.0], [-5.2636, 0.0, 9.1448]], "symbols": ["Au", "Au", "Au", "Au", "Au", "Au", "Au", "Au", "Au", "Au", "Au", "Au", "Au", "Au", "Au", "Au", "Au", "Au", "Au", "Au", "Al", "In", "Al", "In", "In", "In"], "fractional_positions": [[0.65553, 0.5, 0.32747], [0.33316, 0.0, 0.66264], [0.57942, 0.5, 0.02654], [0.40586, 0.0, 0.97962], [0.55256, 0.0, 0.57792], [0.42832, 0.5, 0.40109], [0.97543, 0.5, 0.56291], [0.03338, 0.0, 0.43273], [0.13731, 0.5, 0.18098], [0.87144, 0.0, 0.8213], [0.96185, 0.0, 0.13356], [0.06021, 0.5, 0.88034], [0.8248, 0.5, 0.9538], [0.18407, 0.0, 0.05675], [0.21166, 0.5, 0.48024], [0.78989, 0.0, 0.51238], [0.72538, 0.0, 0.20944], [0.27882, 0.5, 0.79669], [0.51779, 0.5, 0.72607], [0.47514, 0.0, 0.2739], [0.36477, 0.5, 0.10427], [0.63814, 0.0, 0.89875], [0.26018, 0.0, 0.36757], [0.7401, 0.5, 0.63766], [0.89378, 0.5, 0.25757], [0.101, 0.0, 0.73779]]}, "additives_sites": "One ordered arrangement, the lowest that the learned potential PET-MAD found on relaxing candidates. It also gave the starting volume.", "unused_percentage": "Where the design's additive is \"none\", nothing is added, and the percentage beside it has no effect.", "run_times": ["search of arrangements with the learned potential PET-MAD (26 atoms): 21 s on 16 vCPUs (Intel Xeon).", "r²SCAN relaxation of the cell, 2 runs (26 atoms): 197 to 565 s each on 16 vCPUs (AMD EPYC).", "r²SCAN bands in the DFT code (26 atoms): 98 s on 16 vCPUs (AMD EPYC)."]}